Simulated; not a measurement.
{"formula": "CsRb2AgS2", "space_group": "Pnnm", "property": "spin–orbit splittings at the band edges", "method": {"name": "r²SCAN with spin–orbit coupling", "program": "dft", "known_error": "In our tests on 11 semiconductors with no atom heavier than tellurium, r²SCAN's split-off energies were typically 5% under the measured ones (in Carrier and Wei, arXiv:cond-mat/0403409), while its gaps are usually too narrow, and its spin splittings have had only one test against measurement (Sakano et al., arXiv:1205.3005)."}, "notes": ["The bands, and so the gap, were made self-consistent with spin–orbit coupling, with no atom moved.", "The crystal has an inversion, which with time reversal keeps every level twofold, so no band's spins are split.", "Coordinates of k are in the reciprocal axes of the conventional cell.", "The remaining notes are on the crystal's structure and ground state.", "r²SCAN+rVV10 puts Cu's and Ag's filled d levels too high, so such a compound's gap is typically 0.6 to 1.1 eV too narrow, and can close."], "structure": {"cell": {"a": 8.245, "b": 8.242, "c": 5.927}, "sites": [["Cs", "2a", 0, 0, 0], ["Rb", "4g", 0.3844, 0.2396, 0], ["Ag", "2c", 0, 0.5, 0], ["S", "4g", 0.2541, 0.6257, 0]], "relaxed_in": "r²SCAN+rVV10", "starting_structure": "a calculated one from the Alexandria database"}, "values": {"r²SCAN_gap_without_the_coupling_eV": 2.75, "r²SCAN_gap_with_the_coupling_eV": 2.73, "valence_top_at": "zone-boundary point k = (0.5, 0.5, 0)", "conduction_bottom_at": "Γ", "valence_spin_splitting_meV": 0, "valence_spin_splitting_coefficient_α_eV_Å": 0, "conduction_spin_splitting_meV": 0, "conduction_spin_splitting_coefficient_α_eV_Å": 0}, "ground_state": {"method": "r²SCAN+rVV10", "program": "dft", "energy_above_hull_meV_per_atom": 0, "magnetic_order": "none"}, "notes_on_the_results": {"notes": ["Without the coupling, neither edge is a threefold level that lies clear of the other bands, so no split-off energy is given."]}, "run_times": {"this_property": ["r²SCAN single point, 2 runs (12 atoms): 19 s (24 k-points) and 37 s (120 k-points) on 4 vCPUs (Intel Xeon).", "r²SCAN single point with band energies, 2 runs (12 atoms, 24 k-points): 16 s (bands at 15 k-points) and 43 s (bands at 36 k-points) on 4 vCPUs (Intel Xeon).", "r²SCAN+SOC single point with band energies (12 atoms, 24 k-points, with a search for the band edges over many further k-points): 16 s on 16 vCPUs (Intel Xeon).", "Together these used 12 vCPU-minutes."]}}